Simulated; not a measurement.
{"series": "Responses to fields and strains: ZrO2 with 1 Sr on cation sites and 1 anion vacancy, in a cell of 32 formula units, as a (111) film", "what_changes": "the strain", "about": "These values are gathered from the members' own records, and the series may have further members that aren't given here. A pair of members is compared in the methods that have both. The methods disagree on it if two put it in opposite orders, each by more than any stated margin, and it's otherwise too close to tell if one is within that margin. Signs are counted likewise. A percentage is null where the mean size is within the margin. Agreement between methods doesn't show that they're right.", "quantities": [{"quantity": "the polar phase's static permittivity normal to the film", "methods_and_checks": ["DFT, for one domain at 0 K, from structures that the learned potential PET-MAD proposed. Each functional has its own relaxations. Against measurements, the static permittivity of stress-free cells in r²SCAN+rVV10 had errors of −31 to +145% (8 values) in HfO2 and its alloys and −11 to +27% (6 values) in ZrO2 and its alloys."], "members": [{"member": "-3%", "r²SCAN+rVV10": 26.3, "r²SCAN": 27.7, "PBEsol": 28.1, "LDA": 26.1}, {"member": "-2%", "r²SCAN+rVV10": 25.8, "r²SCAN": 26.8, "PBEsol": 27.3, "LDA": 25.4}, {"member": "-1%", "r²SCAN+rVV10": 25.5, "r²SCAN": 26.5, "PBEsol": 27.0, "LDA": 25.1}, {"member": "0%", "r²SCAN+rVV10": 25.6, "r²SCAN": 26.5, "PBEsol": 27.0, "LDA": 25.2}, {"member": "1%", "r²SCAN+rVV10": 26.0, "r²SCAN": 26.9, "PBEsol": 27.3, "LDA": 25.6}, {"member": "2%", "r²SCAN+rVV10": 27.2, "r²SCAN": 28.1, "PBEsol": 28.5, "LDA": 27.2}, {"member": "3%", "note": "In r²SCAN the polar cell lies 26% of the way from the pure phase to the tetragonal phase, so its piezoelectric constants can be far from an undistorted one's.", "r²SCAN+rVV10": 35.9, "r²SCAN": 37.4, "PBEsol": 38.3, "LDA": 37.1}], "agreement": {"margin": 0.4, "all methods": {"on_each_member's_sign": {"agree": 7, "disagree": 0}, "on_each_pair's_order": {"agree": 13, "disagree": 0, "too_close_to_tell": 8}}, "r²SCAN against r²SCAN+rVV10": {"on_each_member's_sign": {"agree": 7, "disagree": 0}, "on_each_pair's_order": {"agree": 13, "disagree": 0, "too_close_to_tell": 8}, "mean_difference": 1.09, "mean_absolute_difference_as_percent_of_the_mean_size": 4.0, "mean_absolute_difference_in_changes_between_members_as_percent_of_their_mean_size": 8.3}, "PBEsol against r²SCAN+rVV10": {"on_each_member's_sign": {"agree": 7, "disagree": 0}, "on_each_pair's_order": {"agree": 13, "disagree": 0, "too_close_to_tell": 8}, "mean_difference": 1.6, "mean_absolute_difference_as_percent_of_the_mean_size": 5.8, "mean_absolute_difference_in_changes_between_members_as_percent_of_their_mean_size": 12.6}, "LDA against r²SCAN+rVV10": {"on_each_member's_sign": {"agree": 7, "disagree": 0}, "on_each_pair's_order": {"agree": 15, "disagree": 0, "too_close_to_tell": 6}, "mean_difference": -0.0857, "mean_absolute_difference_as_percent_of_the_mean_size": 1.6, "mean_absolute_difference_in_changes_between_members_as_percent_of_their_mean_size": 16.6}}}, {"quantity": "the polar phase's e33, in C/m²", "methods_and_checks": ["DFT, for one domain at 0 K, from structures that the learned potential PET-MAD proposed. Each functional has its own relaxations. Signs are for an axis along the polarisation, as counted from the fluorite structure. This quantity wasn't checked against measurements in HfO2 or ZrO2."], "members": [{"member": "-3%", "r²SCAN+rVV10": -3.0, "r²SCAN": -2.61, "PBEsol": -2.9, "LDA": -3.56}, {"member": "-2%", "r²SCAN+rVV10": -2.3, "r²SCAN": -1.97, "PBEsol": -2.17, "LDA": -2.64}, {"member": "-1%", "r²SCAN+rVV10": -1.88, "r²SCAN": -1.61, "PBEsol": -1.75, "LDA": -2.1}, {"member": "0%", "r²SCAN+rVV10": -1.61, "r²SCAN": -1.4, "PBEsol": -1.49, "LDA": -1.76}, {"member": "1%", "r²SCAN+rVV10": -1.46, "r²SCAN": -1.31, "PBEsol": -1.35, "LDA": -1.54}, {"member": "2%", "r²SCAN+rVV10": -1.44, "r²SCAN": -1.37, "PBEsol": -1.33, "LDA": -1.44}, {"member": "3%", "note": "In r²SCAN the polar cell lies 26% of the way from the pure phase to the tetragonal phase, so its piezoelectric constants can be far from an undistorted one's.", "r²SCAN+rVV10": -1.53, "r²SCAN": -1.68, "PBEsol": -1.46, "LDA": -1.43}], "agreement": {"margin": 0.015, "all methods": {"on_each_member's_sign": {"agree": 7, "disagree": 0}, "on_each_pair's_order": {"agree": 16, "disagree": 4, "too_close_to_tell": 1}}, "r²SCAN against r²SCAN+rVV10": {"on_each_member's_sign": {"agree": 7, "disagree": 0}, "on_each_pair's_order": {"agree": 18, "disagree": 3}, "mean_difference": 0.181, "mean_absolute_difference_as_percent_of_the_mean_size": 11.9, "mean_absolute_difference_in_changes_between_members_as_percent_of_their_mean_size": 33.7}, "PBEsol against r²SCAN+rVV10": {"on_each_member's_sign": {"agree": 7, "disagree": 0}, "on_each_pair's_order": {"agree": 21, "disagree": 0}, "mean_difference": 0.11, "mean_absolute_difference_as_percent_of_the_mean_size": 5.8, "mean_absolute_difference_in_changes_between_members_as_percent_of_their_mean_size": 3.7}, "LDA against r²SCAN+rVV10": {"on_each_member's_sign": {"agree": 7, "disagree": 0}, "on_each_pair's_order": {"agree": 19, "disagree": 1, "too_close_to_tell": 1}, "mean_difference": -0.179, "mean_absolute_difference_as_percent_of_the_mean_size": 11.0, "mean_absolute_difference_in_changes_between_members_as_percent_of_their_mean_size": 41.7}}}, {"quantity": "the polar phase's d33 with its plane clamped, in pm/V", "methods_and_checks": ["DFT, for one domain at 0 K, from structures that the learned potential PET-MAD proposed. Each functional has its own relaxations. Signs are for an axis along the polarisation, as counted from the fluorite structure. This quantity wasn't checked against measurements in HfO2 or ZrO2."], "members": [{"member": "-3%", "r²SCAN+rVV10": -6.22, "r²SCAN": -7.16, "PBEsol": -6.79, "LDA": -6.56}, {"member": "-2%", "r²SCAN+rVV10": -4.67, "r²SCAN": -5.05, "PBEsol": -4.75, "LDA": -4.5}, {"member": "-1%", "r²SCAN+rVV10": -3.65, "r²SCAN": -3.93, "PBEsol": -3.59, "LDA": -3.29}, {"member": "0%", "r²SCAN+rVV10": -2.86, "r²SCAN": -3.11, "PBEsol": -2.72, "LDA": -2.35}, {"member": "1%", "r²SCAN+rVV10": -2.07, "r²SCAN": -2.34, "PBEsol": -1.87, "LDA": -1.38}, {"member": "2%", "r²SCAN+rVV10": -0.79, "r²SCAN": -1.07, "PBEsol": -0.52, "LDA": 0.5}, {"member": "3%", "note": "In r²SCAN the polar cell lies 26% of the way from the pure phase to the tetragonal phase, so its piezoelectric constants can be far from an undistorted one's.", "r²SCAN+rVV10": 10.04, "r²SCAN": 11.37, "PBEsol": 12.68, "LDA": 12.22}], "agreement": {"margin": 0.05, "all methods": {"on_each_member's_sign": {"agree": 6, "disagree": 1}, "on_each_pair's_order": {"agree": 21, "disagree": 0}}, "r²SCAN against r²SCAN+rVV10": {"on_each_member's_sign": {"agree": 7, "disagree": 0}, "on_each_pair's_order": {"agree": 21, "disagree": 0}, "mean_difference": -0.153, "mean_absolute_difference_as_percent_of_the_mean_size": 12.3, "mean_absolute_difference_in_changes_between_members_as_percent_of_their_mean_size": 12.2}, "PBEsol against r²SCAN+rVV10": {"on_each_member's_sign": {"agree": 7, "disagree": 0}, "on_each_pair's_order": {"agree": 21, "disagree": 0}, "mean_difference": 0.38, "mean_absolute_difference_as_percent_of_the_mean_size": 13.1, "mean_absolute_difference_in_changes_between_members_as_percent_of_their_mean_size": 18.0}, "LDA against r²SCAN+rVV10": {"on_each_member's_sign": {"agree": 6, "disagree": 1}, "on_each_pair's_order": {"agree": 21, "disagree": 0}, "mean_difference": 0.694, "mean_absolute_difference_as_percent_of_the_mean_size": 18.3, "mean_absolute_difference_in_changes_between_members_as_percent_of_their_mean_size": 17.4}}}, {"quantity": "the tetragonal phase's static permittivity normal to the film, with its fourfold axis at about 55° to the film's normal", "methods_and_checks": ["DFT, for one domain at 0 K, from structures that the learned potential PET-MAD proposed. Each functional has its own relaxations. Against measurements, the static permittivity of stress-free cells in r²SCAN+rVV10 had errors of −31 to +145% (8 values) in HfO2 and its alloys and −11 to +27% (6 values) in ZrO2 and its alloys."], "members": [{"member": "-3%", "note": "In every method the tetragonal cell has distorted with the cell's own period, and only 18 to 29% of the Hf and Zr that could have eight bonds keep them. That can halve its permittivity. The tetragonal phase's ions don't respond linearly to fields of ±1 MV/cm in r²SCAN+rVV10, so its linear values may hold only for much smaller ones.", "r²SCAN+rVV10": 85.6, "r²SCAN": 49.9, "PBEsol": 45.5, "LDA": 58.2}, {"member": "-2%", "note": "In r²SCAN and PBEsol the tetragonal cell has distorted with the cell's own period, and only 52 to 55% of the Hf and Zr that could have eight bonds keep them. That can halve its permittivity. The other methods are in a less distorted form.", "r²SCAN+rVV10": 52.0, "r²SCAN": 38.6, "PBEsol": 39.2, "LDA": 56.1}, {"member": "-1%", "note": "In r²SCAN the tetragonal cell has distorted with the cell's own period, and only 74% of the Hf and Zr that could have eight bonds keep them. That can halve its permittivity. The other methods are in a less distorted form.", "r²SCAN+rVV10": 95.2, "r²SCAN": 42.2, "PBEsol": 105.5, "LDA": 50.4}, {"member": "0%", "r²SCAN+rVV10": 50.2, "r²SCAN": 51.4, "PBEsol": 50.5, "LDA": 43.0}, {"member": "1%", "note": "In r²SCAN and PBEsol the tetragonal cell has distorted with the cell's own period, and only 48 to 52% of the Hf and Zr that could have eight bonds keep them. That can halve its permittivity. The other methods are in a less distorted form.", "r²SCAN+rVV10": 36.1, "r²SCAN": 35.0, "PBEsol": 36.4, "LDA": 34.5}, {"member": "2%", "note": "In every method the tetragonal cell has distorted with the cell's own period, and only 33 to 44% of the Hf and Zr that could have eight bonds keep them. That can halve its permittivity.", "r²SCAN+rVV10": 28.1, "r²SCAN": 29.6, "PBEsol": 28.4, "LDA": 26.6}, {"member": "3%", "note": "In every method the tetragonal cell has distorted with the cell's own period, and only 11 to 22% of the Hf and Zr that could have eight bonds keep them. That can halve its permittivity.", "r²SCAN+rVV10": 26.1, "r²SCAN": 26.3}], "agreement": {"margin": 0.5, "all methods": {"on_each_member's_sign": {"agree": 7, "disagree": 0}, "on_each_pair's_order": {"agree": 16, "disagree": 5}}, "r²SCAN against r²SCAN+rVV10": {"on_each_member's_sign": {"agree": 7, "disagree": 0}, "on_each_pair's_order": {"agree": 17, "disagree": 4}, "mean_difference": -14.3, "mean_absolute_difference_as_percent_of_the_mean_size": 28.4, "mean_absolute_difference_in_changes_between_members_as_percent_of_their_mean_size": 74.2}, "PBEsol against r²SCAN+rVV10": {"on_each_member's_sign": {"agree": 6, "disagree": 0}, "on_each_pair's_order": {"agree": 13, "disagree": 2}, "mean_difference": -6.95, "mean_absolute_difference_as_percent_of_the_mean_size": 18.5, "mean_absolute_difference_in_changes_between_members_as_percent_of_their_mean_size": 60.0}, "LDA against r²SCAN+rVV10": {"on_each_member's_sign": {"agree": 6, "disagree": 0}, "on_each_pair's_order": {"agree": 13, "disagree": 2}, "mean_difference": -13.1, "mean_absolute_difference_as_percent_of_the_mean_size": 24.9, "mean_absolute_difference_in_changes_between_members_as_percent_of_their_mean_size": 67.5}}}, {"quantity": "the monoclinic phase's static permittivity normal to the film, with its long axis (when stress-free) at about 55° to the film's normal, its twofold axis at about 55° to the film's normal and the normal within its obtuse angle", "methods_and_checks": ["DFT, for one domain at 0 K, from structures that the learned potential PET-MAD proposed. Each functional has its own relaxations. Against measurements, the static permittivity of stress-free cells in r²SCAN+rVV10 had errors of −31 to +145% (8 values) in HfO2 and its alloys and −11 to +27% (6 values) in ZrO2 and its alloys."], "members": [{"member": "1%", "r²SCAN+rVV10": 23.1, "r²SCAN": 23.5, "PBEsol": 23.7, "LDA": 22.0}, {"member": "2%", "r²SCAN+rVV10": 22.3, "r²SCAN": 22.8, "PBEsol": 23.1, "LDA": 21.5}, {"member": "3%", "r²SCAN+rVV10": 21.9, "r²SCAN": 22.4, "PBEsol": 22.7, "LDA": 21.2}], "agreement": {"margin": 0.2, "all methods": {"on_each_member's_sign": {"agree": 3, "disagree": 0}, "on_each_pair's_order": {"agree": 3, "disagree": 0}}, "r²SCAN against r²SCAN+rVV10": {"on_each_member's_sign": {"agree": 3, "disagree": 0}, "on_each_pair's_order": {"agree": 3, "disagree": 0}, "mean_difference": 0.467, "mean_absolute_difference_as_percent_of_the_mean_size": 2.1, "mean_absolute_difference_in_changes_between_members_as_percent_of_their_mean_size": 8.3}, "PBEsol against r²SCAN+rVV10": {"on_each_member's_sign": {"agree": 3, "disagree": 0}, "on_each_pair's_order": {"agree": 3, "disagree": 0}, "mean_difference": 0.733, "mean_absolute_difference_as_percent_of_the_mean_size": 3.3, "mean_absolute_difference_in_changes_between_members_as_percent_of_their_mean_size": 16.7}, "LDA against r²SCAN+rVV10": {"on_each_member's_sign": {"agree": 3, "disagree": 0}, "on_each_pair's_order": {"agree": 3, "disagree": 0}, "mean_difference": -0.867, "mean_absolute_difference_as_percent_of_the_mean_size": 3.9, "mean_absolute_difference_in_changes_between_members_as_percent_of_their_mean_size": 33.3}}}]}